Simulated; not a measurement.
{"step": "NiCl2* + Si* → NiCl* + SiCl*", "face": "NiSi₂(111)", "about": "Part of a network of reactions for the thermal atomic layer deposition of NiSi2 on itself. In rev-vdW-DF2 it had the lowest surface energy of 18 endings of 9 low-index faces that aren't polar, each in its smallest cell, at chemical potentials midway between those of the film's equilibria with its two neighbouring solids. In rev-vdW-DF2's tests of this slab with Cl, CO and an adatom, a finer k-mesh than the energies' moved an energy of adsorption by up to 0.02 eV (2.5%), a wider cell (where the site was the same) by 0.009 eV (1.1%), and more held layers by 0.01 eV (1.2%), where the percentages are of those energies' mean size.", "method": "Plane-wave PAW DFT in our DFT code. rev-vdW-DF2 made the structures and vibrations, from starts that learned potentials proposed, and r²SCAN+rVV10, optB88-vdW and RPBE are single points on those structures. optB88-vdW is close kin to rev-vdW-DF2, so their agreement shows little, and RPBE has no dispersion, so it binds large fragments too weakly. A star marks what is adsorbed. Each fragment is alone in its cell on a clean face, where a film that grows is crowded and rough. Energies are electronic, with no zero-point energy unless they say so. The slab is Ni36Si72, with its lowest 54 atoms held, in a cell of 1.15 nm² by 27.5 Å, with a dipole correction. Its k-mesh is 2×2 shifted for structures and 3×3 shifted for energies, which are extrapolated from a Gaussian smearing of 0.2 eV. Each energy had a search for lower electronic states. rev-vdW-DF2's also tested for a magnet, and the other methods have spin only where it found one. Wavenumbers are with the slab held still, so by the reduced mass the stretch of a bond to one of its atoms is too low, by up to about half where that atom is much the lighter. Reactants and products are each at their lowest found, and apart, from runs that aren't among those timed here. For a metal complex that any cycle doses, a whole silane, H2, O2, O3 and N2O, that is only among the forms in which it lands from the gas. Atoms count as bonded within 1.22 times the sum of their covalent radii plus 0.1 Å, and hollows of different stacking aren't told apart.", "search": "The learned potential PET-MAD began 18 scans and 40 guesses with the bonds half made, and refined the lowest, which it also tried at 24 other places. Another learned potential climbed from 32 copies of the lowest tops. DFT tried 1 of the lowest paths, and a lower one may exist. Moves between sites and conformers are taken to be faster than the step. One calculator jumped between all these structures, which is the likely cause of any warning on its trajectory's energy.", "known_errors": ["Against 15 barriers of small molecules on Ru, Rh, Ir and NiAl, derived from measurements (three are those of functionals that match molecular beams, one of them RPBE), the mean absolute error was 0.41 eV (46% of the mean size) in rev-vdW-DF2, 0.50 (55%) in r²SCAN+rVV10, 0.35 (39%) in optB88-vdW and 0.16 (18%) in RPBE. On average rev-vdW-DF2 put the 7 from the gas 0.56 eV (77%) too low, the 5 splittings on the surface 0.29 eV (31%) too low and the 3 recombinations 0.28 eV (22%) too high. In rev-vdW-DF2, 29 differences between them of over 0.2 eV (0.87 on average) were 58% off, and 86% had the right sign. So rev-vdW-DF2 missed our pass mark (0.2 eV and 25%, with differences under 50% off and 85% right in sign). RPBE met it. Trends between faces are barely tested. No measured case had a halogen, a precursor or a large ligand, or was on Mo or a silicide.", "In all 26 whole reactions that were checked against tabulated enthalpies (of metal halides, carbonyls and RuO₄), all four methods put the way from the gaseous precursor to the film too far uphill, by a mean 1.6 to 1.9 eV a molecule (47% to 57% of the mean size). Their spread doesn't show this error, and how it's shared among the steps is unknown.", "A random 162 steps were searched again on PET-MAD alone, about three times as hard and from another seed. In rev-vdW-DF2 its top was over 0.1 eV lower (about 14% of a typical barrier) in 24, and that much higher in 11. Only 10 of the lower ones were converged saddles that lead to the products, and those were at most 0.5 eV lower.", "As a test of the program alone, VASP made r²SCAN+rVV10 single points on the same structures for 1099 steps of smaller fragments without spin. Its barriers differed from our DFT code's by a mean 0.004 eV (0.6% of their mean size), and by at most 0.03."], "outcome": "On the lowest proposed path DFT couldn't converge this step's saddle, so the barrier is only an estimate, which may be too high or too low. The top is no stationary point: DFT relaxed it with its reacting coordinates held where PET-MAD's path was highest, and with springs on any other bond within the adsorbate that was about to part. ", "reaction_energy_eV": {"rev-vdW-DF2": -0.33, "r²SCAN+rVV10": -0.54, "optB88-vdW": -0.22, "RPBE": -0.42, "range": "0.32 eV, 85% of their mean size (0.32 eV without RPBE)", "signs": "agree"}, "in_rev-vdW-DF2": {"apart": {"NiCl2*": "Ni to 1 Ni and 2 Si; Cl to 1 Si (×2)", "Si*": "Si to 1 Ni and 3 Si", "NiCl*": "Ni to 3 Ni and 4 Si; Cl to 1 Si", "SiCl*": "Si to 1 Ni and 2 Si"}, "at_the_top": {"bonds_to_the_slab_Å": {"Ni1–Si(s)": [2.31, 2.37], "Ni1–Ni(s)": [2.5], "Cl3–Si(s)": [2.16], "Si4–Si(s)": [2.46, 2.5], "Si4–Ni(s)": [2.62]}, "own_bonds_Å": {"Ni1–Cl2": 2.15, "Ni1–Cl3": 2.52, "Ni1–Si4": 2.37}, "bader_charge_e": -0.79, "bader_charges_e": {"Ni1": 0.08, "Cl2": -0.5, "Cl3": -0.68, "Si4": 0.3}, "work_function_eV": {"clean": 4.74, "with_it": 5.44}, "d_band_centre_of_the_bonded_atoms_when_clean_eV": -2.67, "largest_move_of_a_slab_atom_Å": 0.18, "wavenumbers_cm-1": "54i 50 76 89 110 124 160 182 219 246 278 357", "structure_Å": "Ni1 0.00 0.00 1.52; Cl2 0.18 1.48 3.07; Cl3 2.11 -1.25 2.10; Si4 -2.36 0.06 1.69; Ni(s) 0.66 -0.42 -0.86; Si(s) -1.19 -1.48 0.11; Si(s) 0.58 1.74 0.12; Si(s) 2.57 -1.49 0.01; Ni(s) -3.14 -0.43 -0.76; Si(s) -3.10 1.80 0.12"}}, "notes_on_the_results": {"doubts": ["The minimum just before the top, with the reactants side by side, lies 0.14 eV below them apart, so the barrier from there is that much higher."]}, "run_times": ["a search for a fragment's poses with the learned potential PET-MAD (111 atoms): 668 s on 16 vCPUs (AMD EPYC).", "a search for a step's saddles with the learned potential PET-MAD (112 atoms): 1,283 s on 16 vCPUs (AMD EPYC).", "rev-vdW-DF2 search for a saddle and its ends in our DFT code, with the learned potential PET-MAD choosing the steps, 2 runs (112 atoms): 609 to 2,328 s each on 16 vCPUs (AMD EPYC, Intel Xeon).", "rev-vdW-DF2 relaxation of a slab in our DFT code (108 atoms): 33 s on 16 vCPUs (AMD EPYC).", "rev-vdW-DF2 single point on a slab in our DFT code, with a search for lower electronic states, 3 runs (108 to 112 atoms): 26 to 685 s each on 16 vCPUs (AMD EPYC, Intel Xeon).", "r²SCAN+rVV10 single point on a slab in our DFT code, with a search for lower electronic states, 2 runs (108 to 112 atoms): 128 to 171 s each on 16 vCPUs (AMD EPYC).", "optB88-vdW single point on a slab in our DFT code, with a search for lower electronic states, 2 runs (108 to 112 atoms): 47 to 161 s each on 16 vCPUs (AMD EPYC).", "RPBE single point on a slab in our DFT code, with a search for lower electronic states, 2 runs (108 to 112 atoms): 45 to 83 s each on 16 vCPUs (AMD EPYC, Intel Xeon).", "searches for saddles and their ends with a learned potential, and not DFT (112 atoms): 19 s on one shared H100.", "rev-vdW-DF2 force constants of an adsorbate by finite differences in our DFT code (112 atoms): 562 s on 16 vCPUs (AMD EPYC)."]}